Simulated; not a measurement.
{"formula": "WCl6", "space_group": "R-3", "property": "relaxed structure and ground state", "method": {"name": "LAK", "program": "VASP 6.6.1", "in_general": "The crystal is relaxed with density functional theory in VASP, a plane-wave PAW code, using LAK, a meta-GGA functional, with spin. DFT starts from a learned potential's guess (PET-MAD or PET-OMat) where that lies near the starting structure, and from the starting structure too where the guess goes far. A few collinear magnetic orders are tried wherever a moment survives, and the relaxation keeps the starting symmetry unless such an order lowers it. All this is at 0 K, for perfectly ordered crystals, without zero-point energy, spin–orbit coupling, a Hubbard U or long-range dispersion forces. VASP gives the energies, forces and stresses, and our own optimiser moves the atoms and the cell, with the stress corrected for the finite cutoff."}, "structure": {"cell": {"a": 6.123, "c": 16.742}, "sites": [["W", "3a", 0, 0, 0], ["Cl", "18f", 0.007, 0.3104, 0.0795]], "relaxed_in": "LAK", "starting_structure": "a measured one from the Crystallography Open Database", "before_relaxation": {"space_group": "R-3", "cell": {"a": 6.088, "c": 16.68}, "sites": [["W", "3a", 0, 0, 0], ["Cl", "18f", 0, 0.295, 0.08]]}}, "values": {"volume_Å3_per_atom": 25.89, "density_g_per_cm3": 3.63, "formation_energy_eV_per_atom": -1.15, "band_gap_eV": 2.01, "least_direct_gap_eV": 2.08, "magnetic_order": "none"}, "measured": ["Measured at an unlisted temperature: a = 6.088 Å and c = 16.680 Å (Recueil des Travaux Chimiques des Pays-Bas et de la Belgique 62, 197, 1943; COD 1537510). Cells that old were often given in kX units, and so may be 0.2% too short. The relaxed volume is 1.5% larger. In the measured cell, the relaxed fractional coordinates put every atom within 0.09 Å of its measured place."], "notes_on_the_results": {"notes": ["Relaxed WCl₆: space group R-3, 7 atoms in the primitive cell, 25.89 Å³ per atom, 3.63 g/cm³", "Neighbours: W has 6 Cl at 2.30 Å [WCl₆ octahedron]. Cl has 1 W at 2.30 Å.", "The strongest bonds, judged by their lengths, form separate WCl₆ groups, and the shortest contact between those is Cl–Cl at 3.52 Å.", "Formation energy: −1.150 eV per atom, from bcc W (space group Im-3m) and Cl₂ molecules.", "Magnetism: no moments survive from a start with parallel spins.", "Band gap (LAK): 2.01 eV, indirect, from a point near k = (0.2, 0.4, 1) to Γ. The least direct gap is 2.08 eV, at Γ. Here k is in the reciprocal axes of the conventional cell."]}, "run_times": {"this_calculation": ["VASP, LAK single point (7 atoms, 3×3×3 k-mesh, spin-polarised, light settings): 13 min on 4 vCPUs (Intel Xeon).", "The learned potential PET-OMat, finite-difference Hessian to precondition DFT's relaxation, 2 runs (7 atoms): 10 to 11 s each on 4 vCPUs (AMD EPYC).", "VASP, LAK relaxation (7 atoms, 3×3×3 k-mesh, 4 steps): 3.8 min on 4 vCPUs (Intel Xeon).", "VASP, LAK relaxation (7 atoms, 5×5×5 k-mesh, 3 steps): 2.9 min on 16 vCPUs (AMD EPYC).", "VASP, LAK single point with band energies (7 atoms, 4×4×4 k-mesh, bands at 122 k-points): 8.2 min on 4 vCPUs (Intel Xeon).", "Together these used 2.4 vCPU-hours."]}}